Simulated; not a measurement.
{"formula": "CsCaCuCl4", "space_group": "P2_1/m", "property": "spin–orbit splittings at the band edges", "method": {"name": "r²SCAN with spin–orbit coupling", "program": "dft", "known_error": "In our tests on 11 semiconductors with no atom heavier than tellurium, r²SCAN's split-off energies were typically 5% under the measured ones (in Carrier and Wei, arXiv:cond-mat/0403409), while its gaps are usually too narrow, and its spin splittings have had only one test against measurement (Sakano et al., arXiv:1205.3005)."}, "notes": ["The bands, and so the gap, were made self-consistent with spin–orbit coupling, with no atom moved.", "The crystal has an inversion, which with time reversal keeps every level twofold, so no band's spins are split.", "Coordinates of k are in the reciprocal axes of the conventional cell.", "The remaining notes are on the crystal's structure and ground state.", "r²SCAN binds monovalent Cu in halides too weakly against divalent Cu and the metal, by 0.3 to 0.5 eV for each Cu atom in our tests against measurement. So it makes the real CuCl, CuBr and CuI unstable, and halides with less Cu too stable.", "r²SCAN+rVV10 puts Cu's and Ag's filled d levels too high, so such a compound's gap is typically 1 to 2 eV too narrow, and can close."], "values": {"r²SCAN_gap_without_the_coupling_eV": 3.3, "r²SCAN_gap_with_the_coupling_eV": 3.28, "valence_top_at": "zone-boundary point k = (0.5, 0, −0.5)", "conduction_bottom_at": "Γ", "valence_spin_splitting_meV": 0, "valence_spin_splitting_coefficient_α_eV_Å": 0, "conduction_spin_splitting_meV": 0, "conduction_spin_splitting_coefficient_α_eV_Å": 0}, "structure": {"cell": {"a": 6.274, "b": 6.872, "c": 9.101, "beta": 108.22}, "sites": [["Cs", "2e", 0.1855, 0.25, 0.4437], ["Ca", "2e", 0.6713, 0.25, 0.9489], ["Cu", "2e", 0.1107, 0.25, 0.8242], ["Cl", "2e", 0.1192, 0.25, 0.0756], ["Cl", "2e", 0.7571, 0.25, 0.6596], ["Cl", "4f", 0.3353, 0.5091, 0.7985]], "relaxed_in": "r²SCAN+rVV10", "starting_structure": "a calculated one from the Alexandria database"}, "ground_state": {"method": "r²SCAN+rVV10", "program": "dft", "energy_above_hull_meV_per_atom": 45, "magnetic_order": "none"}, "notes_on_the_results": {"notes": ["Without the coupling, neither edge is a threefold level that lies clear of the other bands, so no split-off energy is given."]}, "run_times": {"this_property": ["r²SCAN single point, 2 runs (14 atoms): 16 s (24 k-points) and 23 s (96 k-points) on 4 vCPUs (Intel Xeon).", "r²SCAN single point with band energies (14 atoms, 24 k-points, bands at 84 k-points): 14 s on 16 vCPUs (Intel Xeon).", "r²SCAN single point with band energies (14 atoms, 24 k-points, bands at 26 k-points): 18 s on 4 vCPUs (Intel Xeon).", "r²SCAN+SOC single point with band energies (14 atoms, 24 k-points, with a search for the band edges over many further k-points): 17 s on 16 vCPUs (Intel Xeon).", "Together these used 12 vCPU-minutes."]}}